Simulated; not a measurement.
{"film": "amorphous In–Ga oxide (In:Ga = 2:1)", "defect": "a proton", "series": "Protons in whole cells of amorphous In–Ga–Zn oxides, from film to film", "method": "Plane-wave PAW DFT in our DFT code, at the one k-point (¼, ¼, ¼) and at the film's own fixed lattice. r²SCAN found the structures, with the middle of a smooth cutoff at 330 eV in the searches and then at 540 eV. HSE06, DD-PBE0 and HISS are single points at those structures, at 510 eV. DD-PBE0 has 1/ε∞ = 0.259 of exact exchange, by the film's calculated ε∞, and HISS is a double range-separated hybrid. An even number of electrons was relaxed without spin, and then tested for a lower magnetic state in r²SCAN, but not in the hybrids. \"HSE06, relaxed\" has each structure converged again in HSE06. The search alone was at the k-point (½, ½, ½). A site is named by the metals about its O in the perfect film. The proton was relaxed from three starts on every O, and from more on the lower ones, with no anneal of the film. The hydride was relaxed in holes throughout the cell, and again about the lowest. A minimum or a hop wasn't kept if its atoms that move over 0.5 Å are 20 or more, and form a chain across the cell, and so join their own images. A glass can relax for good when it's disturbed. So at low or limiting minima the defect was undone and the film relaxed, and any gain of over 0.05 eV was added back there, and at each minimum that is nearer to that film than to the first. That test can miss a gain, so a low site may still owe some of its depth to one. It can also find a gain that a form hadn't taken, which puts that form too high. At −1, H was also searched throughout the cell as a hydroxyl beside two electrons that metals trap, mostly by drawing two metals together as the O between them made way. That search was at (¼, ¼, ¼), and passed over any form whose undoing left the glass itself lower. Each such form has its own correction for images. It had no hops, so how fast it arises is unknown. The table's energies are r²SCAN single points at 540 eV on the search's structures. An O's lowest minimum may also be one that the search for hops came upon, and the low sites were searched hardest. The cell's lowest were relaxed again at 540 eV. A linear fit of ours, of the hybrids' energies to interatomic distances, then picked any further minima of charge +1 that a hybrid might put under the lowest, and up to three of those were converged too. One was passed over if it lay in another relaxed film, or if its own or a neighbour's undoing showed a gain in r²SCAN, or by that fit one of over half its depth in a hybrid. No value is the fit's. A formation energy has the Fermi level at the same method's conduction edge, with the atoms at rest, counts O from ½O₂ and H from ½H₂, and has Kumagai and Oba's correction for a charge's images, as the mean over the cell's converged structures at that charge. The level is the Fermi level at which the lowest forms that were found at the two charges tie, wherever they lie in the cell. It's counted from that edge, so one in the gap is negative. Lengths, charges and harmonic wavenumbers are r²SCAN's. In, Ga and Zn count as bonded to O within 2.65, 2.35 and 2.5 Å, and to H within 2.45, 2.2 and 2.25. A bond to O is broken or made if it passes that by 0.15 Å on both sides.", "film's_making": "The film is modelled by 8 cubic, periodic and stoichiometric cells of 180 atoms, with no surface and no hydrogen of their own. A learned potential cooled each from a melt, at 10 K/ps from 1,900 to 700 K, at no pressure. r²SCAN relaxed the cells to zero pressure, though a cube keeps a shear stress of about 1 GPa, and aged them: it put a vacancy (neutral, and +2) or a proton at each O, or a hydride beside each metal atom, relaxed, undid that and relaxed again, and kept any form that was over 0.04 eV lower with no O–O or metal–metal bond. A wider search can still find lower ones. A sputtered or ALD film isn't made so, and its structure may differ.", "known_errors": "In six cells of different compositions, r²SCAN's search for the proton went on with more starts at every O and about 70% more hops, which lowered the lowest site in one, by 0.06 eV. An anneal by a learned potential, of 32 ps at up to 900 K, then led to a deeper site in two, by 0.12 and 0.18 eV (9 and 15% of the long-range barrier), or in all six, by up to 0.5, if changes that span the cell count. None of those cells was of lowered density. Some of a site's depth in a hybrid may be a gain of the film's that r²SCAN lacks. The remaining tests were of defects at single sites in such films. Forms in five compositions were relaxed again in cells eight times as large, in r²SCAN at the lower cutoff and with no new search. Some bare vacancies then gave their electrons to the band, and fell by 0.4 to 1.5 eV (30% of r²SCAN's gap or more), so the small cell can hold forms that a film wouldn't. They were all three neutral ones whose filled level lay within 0.3 eV of the conduction edge, three of 13 from there to 0.7, and seven of nine at +1 within 0.6, but none of 13 deeper forms. With electrons kept at the defect, 39 levels moved by 0.05 eV (root mean square; 4% of that gap), and 81 formation energies by 0.06, but 20 others, in which more than five atoms move over 0.5 Å, by 0.18 (15%). At the same structures, 16 r²SCAN levels differed in VASP by 0.04 eV, and 40 formation energies by 0.07 (root mean squares; 3 and 5% of the gap). From each method's conduction edge, 29 levels lay on average 0.57 eV higher in r²SCAN than in the RPA with G₀W₀'s edge, and 0.40 higher in HSE06 (19 and 14% of G₀W₀'s gap). DD-PBE0's and HISS's differed from the RPA's by 2 and 5% of it (root mean squares), though their gaps are 17% wider. Those tests were made before the hydroxyl was searched at −1. With about twice the starts its energy stayed within 0.05 eV at 17 of 24 sites, fell at six, by up to 0.3 eV (about 25% of r²SCAN's gap), and rose at one, by 0.4. A site then also starts from the whole cell's other minima, which lowered about one in eight, by a median of 0.3 eV and up to 1.2. Others may be missed by as much. In cells eight times as large, 20 forms with two electrons trapped beside one H were relaxed again too. Five of the nine whose filled level lay over r²SCAN's conduction edge or within 0.3 eV of it gave them to the band, but none of 11 deeper ones. With their electrons kept, their levels moved by 0.05 eV (root mean square; 3% of r²SCAN's gap). With the hydroxyl, 13 r²SCAN levels differed in VASP by 0.02 eV (2% of the gap), and 11 lay on average 0.57 eV over the RPA's, HSE06's 0.36 over, DD-PBE0's 0.04 under and HISS's 0.06 over (19, 12, 1 and 2% of G₀W₀'s gap). The correction for images puts its whole charge at the H, which by a model of two point charges lowers its level by about 0.02 eV.", "lab_check": "We found no measured thermodynamic level or formation energy of this defect in an amorphous film, so those and their trends with composition are unchecked. r²SCAN and HSE06 make H a shallow donor in crystalline ZnO, In₂O₃ and β-Ga₂O₃, as H or muonium is observed to be, while DD-PBE0 and HISS put its (+1/−1) level 0.3 eV under β-Ga₂O₃'s conduction edge. In dense amorphous InGaZnO₄ each method makes the lowest H⁺ stabler than the lowest H⁻ up to the conduction edge, in all eight cells, and in HSE06 no neutral atom was stable at any of 58 sites, as measured carriers and muons imply. A hydroxyl beside two trapped electrons, which was searched after that check, is stabler than the cell's lowest H⁺ at the edge in one of them in DD-PBE0 and HISS, and in none in r²SCAN or HSE06. With no bar set, H⁻'s filled level there (at the 50 or so sites where it stood out from the valence band) was on average 27% shallower in HSE06 than a measured state that grows with H but may be OH's, and 3 to 6% deeper in HISS and DD-PBE0. Five of hydrogen's harmonic wavenumbers in crystalline ZnO and In₂O₃ were 5.3% from measured ones in r²SCAN (root mean square, with the stretches' anharmonicity taken out), which just misses our bar of 5%. HSE06's gap of amorphous InGaZnO₄ is 21% under measured ones, and DD-PBE0's and HISS's are 8 to 9% over.", "cell": {"name": "cell 2", "atoms": "In48 Ga24 O108", "side_Å": 13.15, "film's_density_g/cm³": 6.44, "defects_per_cm³": "4e+20"}, "table_in_r²SCAN": {"columns": "the O and its metals; and at its lowest minimum, H's distances to that O and to the next in Å, the furthest move of an atom of the film in Å, and the energy. Energies are in eV, over the table's lowest.", "rows": ["72 InGa2 1.017 1.62 0.5 0.38", "73 In3Ga 0.983 2.09 0.6 1.68", "74 In2Ga 0.996 1.74 0.8 0.10", "75 In3 0.994 1.85 0.5 0.82", "76 In2Ga 0.976 2.60 0.5 0.74", "77 In4 0.980 2.23 0.8 0.26", "78 In3Ga 1.020 1.47 0.5 0.87", "79 InGa2 1.040 1.57 0.9 0.85", "80 In3Ga 0.995 1.67 0.4 1.15", "81 In2Ga2 1.010 1.48 1.4 0.81", "82 In2Ga2 0.992 1.77 0.5 1.30", "83 In2Ga 1.036 1.45 0.8 0.76", "84 In3Ga 0.996 1.69 0.8 0.39", "85 In2Ga 0.970 2.38 0.4 0.17", "86 In3Ga 0.998 1.71 1.0 1.06", "87 In3Ga 0.985 1.88 0.5 1.25", "88 InGa3 0.992 1.68 0.3 0.76", "89 In2Ga2 0.990 1.57 0.6 0.47", "90 In3Ga 0.984 1.83 0.5 0.95", "91 In2Ga 0.985 1.98 0.4 1.18", "92 In2Ga2 0.983 1.89 1.0 1.43", "93 In3Ga 0.975 2.03 0.9 0.67", "94 In3Ga 1.027 1.53 0.5 1.01", "95 In3 0.976 2.05 0.8 0.00", "96 In3 1.013 1.58 0.3 0.06", "97 In3 0.986 1.97 0.6 0.47", "98 In4 0.976 2.03 0.5 0.69", "99 In4 0.988 1.77 0.5 0.70", "100 Ga3 1.000 1.67 0.5 0.34", "101 In2Ga 0.987 2.00 0.4 0.63", "102 In2Ga2 1.028 1.53 0.4 0.99", "103 In4 0.998 1.75 0.4 0.70", "104 InGa2 0.978 1.87 0.9 0.64", "105 InGa2 1.014 1.66 0.5 1.29", "106 In3 1.008 1.66 0.3 0.86", "107 In3Ga 0.979 2.02 0.4 0.84", "108 In4 0.992 1.65 0.9 0.54", "109 In2Ga2 1.040 1.51 0.7 0.60", "110 In2Ga 1.012 1.55 0.3 0.53", "111 In3 0.978 2.09 0.6 0.63", "112 In2Ga 0.979 1.74 1.2 0.46", "113 InGa2 0.971 2.29 0.5 0.46", "114 In2Ga2 0.996 1.70 0.7 0.97", "115 In4 0.977 1.83 0.5 0.46", "116 In3Ga 1.011 1.69 1.1 0.48", "117 In3Ga 0.976 2.18 0.5 0.39", "118 In4 0.972 2.31 0.8 0.83", "119 In3 1.017 1.55 0.9 0.39", "120 In2Ga 0.975 2.25 0.9 0.45", "121 In3Ga 0.993 1.82 0.3 0.78", "122 In4 1.007 1.64 0.9 0.99", "123 In2Ga 0.996 1.71 0.6 0.59", "124 In3Ga 0.982 1.85 0.9 0.35", "125 In4Ga 0.984 1.81 0.6 0.90", "127 InGa2 0.964 2.09 0.5 0.67", "128 In3Ga 1.015 1.51 0.6 0.82", "129 In4 0.987 1.82 0.5 1.13", "130 In3Ga 0.986 1.75 0.7 0.39", "131 In3Ga 0.985 2.00 0.9 1.06", "132 In2Ga2 0.979 2.27 0.6 0.74", "133 In2Ga 0.975 2.18 0.9 0.51", "134 In3Ga 0.975 2.18 1.1 1.16", "135 In4 1.004 1.63 0.9 0.96", "136 In3Ga 1.004 1.67 0.6 0.80", "137 In2Ga 1.059 1.44 0.3 0.17", "138 In2Ga2 0.980 1.92 0.5 0.74", "139 In3Ga 0.979 1.81 0.4 1.47", "140 In2Ga 0.998 1.66 0.6 0.83", "141 In3Ga 0.988 1.74 0.4 0.96", "142 In3Ga 1.009 1.58 0.6 0.74", "143 In3Ga 1.000 1.78 0.8 1.54", "144 In3Ga 1.046 1.44 0.7 0.24", "145 In3Ga 0.993 1.74 0.6 0.89", "146 In2Ga 0.984 1.82 0.5 0.38", "147 In2Ga2 0.993 1.74 0.7 1.11", "148 In2Ga2 0.994 1.78 1.1 0.32", "149 In4 0.976 2.13 0.5 0.58", "150 In4 1.025 1.54 0.5 1.59", "151 In3Ga 0.985 1.93 0.5 1.56", "152 In2Ga2 0.994 1.67 0.4 0.33", "153 In3Ga 0.969 2.39 0.3 1.83", "154 In2Ga2 0.995 1.76 0.4 1.23", "155 In2Ga2 0.995 1.80 0.7 0.42", "156 In2Ga 0.974 2.20 0.9 0.74", "157 InGa2 0.975 2.28 0.9 0.44", "158 In3Ga 0.989 1.80 0.4 0.88", "159 InGa2 1.020 1.52 1.0 0.32", "160 In3Ga 0.993 1.72 0.5 0.99", "161 In2Ga2 0.976 2.22 0.7 1.49", "162 In3 1.006 1.61 0.5 0.19", "163 InGa2 0.977 1.92 0.4 0.87", "164 In2Ga 0.984 1.90 0.5 0.10", "165 In3Ga 0.986 1.73 0.6 0.94", "166 In3 0.975 2.42 0.3 0.39", "167 In3Ga 0.981 1.87 0.3 1.43", "168 In5 0.999 1.60 0.6 0.66", "169 In3Ga 1.033 1.60 0.4 1.12", "170 InGa2 0.984 1.96 0.9 1.10", "171 In2Ga 1.004 1.72 0.6 0.64", "172 In3 0.978 2.24 0.3 0.47", "173 In2Ga 0.982 2.17 0.5 0.44", "174 InGa2 0.981 2.01 0.5 0.45", "175 In2Ga 1.001 1.69 0.4 0.58", "176 In2Ga 1.014 1.49 0.4 0.56", "177 In3Ga 1.000 1.70 0.6 1.37", "178 In3 0.968 2.28 0.5 0.83", "179 In2Ga 0.972 2.42 0.4 0.48"], "mean_eV": 0.75, "standard_deviation_eV": 0.39, "mean_by_metals_eV": {"In3": "0.46 at 11 sites", "In2Ga": "0.53 at 21 sites", "InGa2": "0.68 at 11 sites", "In4": "0.79 at 12 sites", "In2Ga2": "0.86 at 15 sites", "In3Ga": "0.97 at 33 sites"}}, "O_on_which_no_minimum_was_kept": {"In2Ga": 1}, "cell's_gap_eV": {"r²SCAN": 1.54, "HSE06": 2.53, "DD-PBE0": 3.31, "HISS": 3.49, "HSE06, relaxed": 2.58}, "lowest_at_charge_+1": [{"site": "O 95 (In3)", "its_metals_in_the_perfect_film_(and_how_many_O_each_has)": "In at 2.06 Å (5 O), In at 2.09 Å (5 O), In at 2.17 Å (7 O)", "hydrogen_is": "a hydroxyl", "hydrogen": [{"nearest_O_Å": 0.976, "next_O_Å": 2.05, "between_those_O_Å": 2.99, "nearest_O's_metals": "In at 2.14 Å (5 O), In at 2.15 Å (5 O)", "Bader_charge_e": 0.6}], "H's_wavenumbers_cm⁻¹": [3538, 1054, 634], "film's_change": {"furthest_move": "O by 0.76 Å", "move_over_0.5_Å": "1 O", "bonds_broken": "1 In–O"}, "atoms_within_3.5_Å_xyz": "H 0.00 0.00 0.00; O -0.56 -0.10 0.79; O 1.05 -0.52 -1.69; O 1.86 1.69 0.04; In -1.90 1.58 0.80; In -0.13 -1.97 1.76; O -1.57 1.91 -1.17; O 1.89 -1.60 1.32; O -0.51 -2.61 -1.00; Ga -0.39 -1.45 -2.51; In 2.79 0.34 1.32; In 1.88 1.32 -2.12; O -0.32 2.73 1.71; In 2.60 -1.87 -1.00; O -1.74 -0.24 -2.96", "formation_energy_eV": {"r²SCAN": -1.26, "HSE06": -1.08, "DD-PBE0": -0.74, "HISS": -0.69, "HSE06, relaxed": -1.03}}, {"site": "O 95 (In3)", "its_metals_in_the_perfect_film_(and_how_many_O_each_has)": "In at 2.06 Å (5 O), In at 2.09 Å (5 O), In at 2.17 Å (7 O)", "hydrogen_is": "a hydroxyl", "hydrogen": [{"nearest_O_Å": 0.981, "next_O_Å": 1.93, "between_those_O_Å": 2.83, "nearest_O's_metals": "In at 2.16 Å (5 O), In at 2.20 Å (5 O), In at 2.55 Å (7 O)", "Bader_charge_e": 0.6}], "H's_wavenumbers_cm⁻¹": [3448, 1116, 703], "film's_change": {"furthest_move": "O by 0.35 Å"}, "atoms_within_3.5_Å_xyz": "H 0.00 0.00 0.00; O -0.70 -0.34 0.60; O 1.51 1.14 -0.39; In -2.19 1.19 0.27; O 0.88 -1.02 -2.26; O -0.59 2.35 1.20; In -0.35 -2.41 1.22; In 2.62 -0.16 0.83; O 1.67 -2.08 0.79; O -1.76 1.41 -1.69; In -0.36 0.92 2.79; Ga 1.15 2.84 0.36; In 1.65 0.86 -2.54; O 1.83 0.36 2.74; O -0.35 -1.36 3.08; O -0.72 -3.06 -1.46", "formation_energy_eV": {"r²SCAN": -1.25, "HSE06": -1.1, "DD-PBE0": -0.77, "HISS": -0.76, "HSE06, relaxed": -1.05}}], "lowest_H⁻_at_charge_−1,_from_178_starts": [{"hydrogen_is": "H on metal", "hydrogen": [{"nearest_O_Å": 2.446, "its_metals": "In at 1.83 Å (5 O), In at 2.42 Å (5 O)", "Bader_charge_e": -0.43}], "H's_wavenumbers_cm⁻¹": [1386, 741, 682], "film's_change": {"furthest_move": "O by 0.41 Å", "bonds_broken": "1 In–O"}, "atoms_within_3.5_Å_xyz": "H 0.00 0.00 0.00; In 1.09 1.46 0.10; In -1.82 -1.45 -0.67; O 0.16 -1.67 1.78; O -2.57 0.48 -0.33; O 2.14 0.32 -1.63; O -0.66 -0.17 -2.65; O 0.35 1.43 2.37; O -0.35 2.67 -0.76; Ga 0.94 -2.73 0.56; O -0.21 -2.80 -0.90; O 2.87 0.38 0.95; In 1.63 -0.35 2.57; In -1.70 1.64 -2.01; In -1.69 1.05 2.49; Ga 1.12 -0.45 -3.01; O 2.43 -2.32 -0.47", "formation_energy_eV": {"r²SCAN": 1.3, "HSE06": 1.12, "DD-PBE0": 0.77, "HISS": 0.64, "HSE06, relaxed": 1.1}}, {"hydrogen_is": "H on metal", "hydrogen": [{"nearest_O_Å": 2.471, "its_metals": "Ga at 1.55 Å (4 O)", "Bader_charge_e": -0.39}], "H's_wavenumbers_cm⁻¹": [1930, 817, 582], "film's_change": {"furthest_move": "O by 1.46 Å", "move_over_0.5_Å": "2 O", "bonds_broken": "2 In–O and 1 Ga–O", "bonds_made": "3 In–O"}, "atoms_within_3.5_Å_xyz": "H 0.00 0.00 0.00; Ga -0.49 1.47 -0.11; O 2.46 0.01 -0.25; O -1.80 -1.00 1.50; O -2.16 0.79 -1.30; O 0.85 2.22 1.24; Ga -0.33 -2.10 1.84; In 1.90 -1.93 -0.77; In 1.90 0.60 2.00; O 0.30 -2.80 0.24; O 0.31 2.49 -1.50; In -2.90 -0.95 -0.33; O 1.16 -1.22 2.57; In 1.96 1.23 -2.16; O -1.75 2.68 0.52; O -1.87 -2.18 -1.56; O 0.40 0.33 -3.39", "formation_energy_eV": {"r²SCAN": 1.31, "HSE06": 1.18, "DD-PBE0": 0.83, "HISS": 0.7, "HSE06, relaxed": 1.16}}], "level_(+1/−1)_with_H⁻_alone_at_−1,_from_the_conduction_edge_eV": {"r²SCAN": 1.28, "HSE06": 1.11, "DD-PBE0": 0.77, "HISS": 0.7, "HSE06, relaxed": 1.07}, "methods_agree_on_its_sign": true, "lowest_hydroxyls_beside_two_trapped_electrons_at_charge_−1,_from_370_starts": [{"hydrogen_is": "a hydroxyl", "hydrogen": [{"nearest_O_Å": 1.063, "next_O_Å": 1.35, "between_those_O_Å": 2.41, "nearest_O's_metals": "Ga at 2.03 Å (5 O), In at 2.13 Å (5 O), In at 2.31 Å (4 O)", "Bader_charge_e": 0.64}], "trapped_electrons": {"of_the_highest_filled_level": "In with 4 O has 21% (and gains 0.62 e), In with 4 O has 15% (and gains 0.47 e)", "closest_of_those_metals": "In–In at 2.76 Å, against 3.73 in the perfect film"}, "H's_wavenumbers_cm⁻¹": [1958, 1267, 1178], "film's_change": {"furthest_move": "O by 1.40 Å", "move_over_0.5_Å": "1 O and 1 In", "bonds_broken": "6 In–O", "bonds_made": "3 In–O and 1 Ga–O"}, "atoms_within_3.5_Å_xyz": "H 0.00 0.00 0.00; O -0.28 -0.94 -0.42; O 0.44 1.12 0.62; In -0.24 -1.82 1.71; In 1.08 2.12 -1.17; Ga -1.98 -1.08 -1.52; In 1.14 -1.82 -1.74; O -2.85 0.02 -0.28; Ga -0.91 2.41 1.40; O 0.22 1.12 -2.83; Ga 1.97 1.71 1.70; O 2.76 0.68 -1.65; O -1.55 1.17 2.72; O 0.78 -0.63 3.20; O -0.68 -1.86 -2.81; O -2.33 -1.69 1.95", "formation_energy_eV": {"r²SCAN": 0.92, "HSE06": 0.63, "DD-PBE0": 0.31, "HISS": 0.34, "HSE06, relaxed": 0.59}, "notes": ["Here, in r²SCAN, the highest filled level lies over the conduction edge or within 0.3 eV of it, so in a larger cell the band may take its electrons.", "The film doesn't go back once this form is undone, but in r²SCAN stays 0.26 eV over where it began, which could hide a gain of its own."]}, {"hydrogen_is": "a hydroxyl", "hydrogen": [{"nearest_O_Å": 0.973, "next_O_Å": 2.3, "between_those_O_Å": 3.23, "nearest_O's_metals": "Ga at 1.90 Å (5 O), In at 2.30 Å (6 O)", "Bader_charge_e": 0.6}], "trapped_electrons": {"of_the_highest_filled_level": "In with 3 O has 24% (and gains 0.66 e), In with 4 O has 18% (and gains 0.49 e)", "closest_of_those_metals": "In–In at 3.02 Å, against 4.17 in the perfect film"}, "H's_wavenumbers_cm⁻¹": [3623, 937, 696], "film's_change": {"furthest_move": "O by 3.24 Å", "move_over_0.5_Å": "4 O, 1 Ga and 4 In", "bonds_broken": "7 In–O and 1 Ga–O", "bonds_made": "7 In–O and 2 Ga–O"}, "atoms_within_3.5_Å_xyz": "H 0.00 0.00 0.00; O 0.50 0.76 0.34; O -1.75 -1.37 -0.59; Ga -0.64 2.23 0.73; O 0.58 -2.04 1.20; O -2.20 1.50 -0.33; O 0.74 -1.83 -1.87; O 0.15 1.00 -2.58; In 1.62 1.89 -1.33; O -1.80 -0.32 2.27; Ga -0.29 -1.35 2.69; In 2.62 -1.56 0.64; In -3.10 -0.27 0.45; In -0.59 -3.11 -0.20; In -1.33 -1.45 -2.63; O 0.04 3.33 -0.67; O 2.76 0.20 -2.04", "formation_energy_eV": {"r²SCAN": 1.18, "HSE06": 0.91, "DD-PBE0": 0.57, "HISS": 0.55, "HSE06, relaxed": 0.88}, "notes": ["The film doesn't go back once this form is undone, but in r²SCAN stays 1.69 eV over where it began, which could hide a gain of its own."]}, {"hydrogen_is": "a hydroxyl", "hydrogen": [{"nearest_O_Å": 0.976, "next_O_Å": 2.01, "between_those_O_Å": 2.94, "nearest_O's_metals": "Ga at 1.93 Å (4 O), In at 2.17 Å (6 O)", "Bader_charge_e": 0.6}], "trapped_electrons": {"of_the_highest_filled_level": "In with 3 O has 24% (and gains 0.71 e), Ga with 3 O has 17% (and gains 0.48 e)", "closest_of_those_metals": "In–Ga at 2.63 Å, against 3.33 in the perfect film"}, "H's_wavenumbers_cm⁻¹": [3524, 997, 781], "film's_change": {"furthest_move": "O by 2.21 Å", "move_over_0.5_Å": "4 O and 2 In", "bonds_broken": "3 In–O and 1 Ga–O", "bonds_made": "3 In–O and 2 Ga–O"}, "atoms_within_3.5_Å_xyz": "H 0.00 0.00 0.00; O 0.61 0.71 -0.27; O -0.72 -1.61 0.95; Ga 1.82 1.13 1.18; O 0.31 -1.00 -2.43; In 2.10 0.08 -1.72; O -2.17 -0.81 -1.41; Ga 0.37 -1.29 2.42; In -0.88 -2.41 -1.11; O 1.97 -0.53 1.92; Ga -1.24 0.17 -2.83; In -2.15 2.24 0.04; O 0.89 2.35 2.11; O -1.90 1.81 -2.04; O -0.80 -0.11 3.28", "formation_energy_eV": {"r²SCAN": 1.2, "HSE06": 1.0, "DD-PBE0": 0.66, "HISS": 0.7, "HSE06, relaxed": 0.95}, "notes": ["The film doesn't go back once this form is undone, but in r²SCAN stays 0.26 eV over where it began, which could hide a gain of its own."]}], "that_level_with_the_lower_of_H⁻_and_a_hydroxyl_beside_two_trapped_electrons_eV": {"r²SCAN": 1.09, "HSE06": 0.87, "DD-PBE0": 0.54, "HISS": 0.55, "HSE06, relaxed": 0.82}, "methods_agree_on_that_one's_sign": true, "note_on_it": "In r²SCAN it rests on a shallow trap, whose electrons the band may take in a larger cell.", "notes": ["The defect was undone at 66 minima of charge +1, and the film gained under 0.05 eV at each."], "run_times": ["rough r²SCAN relaxations of a search, in our DFT code, 182 runs (180 to 181 atoms): 131 to 3,104 s each on 4 vCPUs (AMD EPYC, Intel Xeon).", "r²SCAN single points at the search's sites, with the search for lower states, in our DFT code, 6 runs (181 atoms): 14 to 127 s each on one H100.", "r²SCAN relaxation and single point, in our DFT code, 16 runs (180 to 181 atoms): 177 to 713 s each on 8 vCPUs (AMD EPYC, Intel Xeon).", "single points in HSE06, DD-PBE0, HISS, with the search for lower states, in our DFT code, 26 runs (181 atoms): 40 to 67 s each on one H100.", "HSE06 relaxation and single point, in our DFT code, 12 runs (181 atoms): 24 to 38 s each on one H100.", "single points in HSE06, DD-PBE0, HISS, with the search for lower states, in our DFT code (180 atoms): 37 s on one H200.", "HSE06 relaxation and single point, in our DFT code (180 atoms): 24 s on one H200.", "rough r²SCAN relaxations of a search, in our DFT code (180 atoms): 46 s on 8 vCPUs (AMD EPYC).", "single points in r²SCAN, HSE06, DD-PBE0, HISS, with the search for lower states, in our DFT code (180 atoms): 130 s on one H200.", "single points in HSE06, with the search for lower states, in our DFT code (180 atoms): 37 s on one H200.", "the whole cell's rough r²SCAN force constants, by finite differences, in our DFT code, 21 runs (181 atoms): 144 to 202 s each on one H100.", "r²SCAN saddle search and single point, in our DFT code, 14 runs (181 atoms): 219 to 826 s each on 8 vCPUs (AMD EPYC, Intel Xeon).", "HSE06 saddle search and single point, in our DFT code, 14 runs (181 atoms): 32 to 70 s each on one H100.", "the molecule H₂ in each method, in our DFT code (2 atoms): 61 s on one H200.", "r²SCAN force constants by finite differences, in our DFT code, 12 runs (181 atoms): 359 to 1,273 s each on 8 vCPUs (AMD EPYC, Intel Xeon)."]}